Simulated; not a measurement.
{"formula": "LaRu3Ga2", "space_group": "P6/mmm", "property": "electric field gradients and quadrupole couplings", "method": {"name": "r²SCAN", "program": "dft", "known_error": "In our tests on 74 crystals, none a known magnet or with a U, 83 quadrupole couplings lay typically 10% from the measured ones, but small ones can be far off, and in four salts with nearly degenerate d orbitals Fe's Mössbauer splittings were mostly 1.6 to 3 times too large."}, "notes": ["The gradients are for atoms at rest. Vzz is the tensor's principal value of largest size. A coupling is the size of eQVzz/h, for the isotope's tabulated quadrupole moment Q (Stone, IAEA, INDC(NDS)-0833, 2021).", "The gradients are those of the magnetic state, whose order, uneven filling of the orbitals or slight distortion can give a site a gradient or an asymmetry that the structure's symmetry forbids. Where it makes a site's atoms differ, the largest is given. An NQR line leaves out the hyperfine field of that order, which would split it.", "The remaining notes are on the crystal's structure and ground state.", "r²SCAN can give a metal moments that are too large, or that the real one lacks, and can choose the wrong order."], "caution": "Some of these results are doubtful; see the notes after them.", "structure": {"cell": {"a": 5.509, "c": 4.028}, "sites": [["La", "1a", 0, 0, 0], ["Ru", "3g", 0.5, 0, 0.5], ["Ga", "2c", "1/3", "2/3", 0]], "relaxed_in": "r²SCAN", "starting_structure": "a calculated one from the Alexandria database"}, "values": {"sites": {"La": {"Vzz_1e21_V_per_m2": 0.69, "asymmetry": 0.0, "isotope": "139La", "quadrupole_coupling_size_MHz": 3.42, "highest_NQR_line_MHz": 0.733}, "Ru": {"Vzz_1e21_V_per_m2": -6.77, "asymmetry": 0.07, "isotope": "101Ru", "quadrupole_coupling_size_MHz": 75.3, "highest_NQR_line_MHz": 22.6}, "Ga": {"Vzz_1e21_V_per_m2": -10.6, "asymmetry": 0.0, "Vzz_axis": "along c", "isotope": "69Ga", "quadrupole_coupling_size_MHz": 43.9, "highest_NQR_line_MHz": 22.0}}}, "ground_state": {"method": "r²SCAN", "program": "dft", "energy_above_hull_meV_per_atom": 59, "magnetic_order": "ferromagnetic"}, "notes_on_the_results": {"notes": ["By Löwdin's projections, Ga's p orbital along the axis of Vzz holds 0.88 electrons, and the two across it 0.69 each on average. These counts move charge from anions to cations, so they compare only between sites with like neighbours, and to about 0.03 electron. In our tests an imbalance of under 0.2 electron followed the gradient poorly.", "At La and Ru, a coarser mesh of k-points may change the gradient by up to a quarter, or by 0.04 × 10²¹ V/m² where it is small.", "The remaining notes are on the crystal's structure and ground state.", "The ground state leaves out spin–orbit coupling, which is strong on Ru, and can change or remove the moments, and with them the order and any gap."]}, "run_times": {"this_property": ["r²SCAN single point with electric field gradients, 2 runs (6 atoms, spin-polarised): 24 s (2,304 k-points) and 34 s (4,500 k-points) on 16 vCPUs (AMD EPYC).", "r²SCAN single point (6 atoms, 972 k-points, spin-polarised): 40 s on 4 vCPUs (AMD EPYC).", "Together these used 18 vCPU-minutes."]}}